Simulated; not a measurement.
{"formula": "NiMn2S4", "space_group": "Fd-3m", "property": "plasma frequency and Fermi velocity", "method": {"name": "r²SCAN", "program": "The DFT code and BoltzTraP2 26.3.1", "known_error": "In our tests on 28 metals, its plasma frequencies missed the measured ones by 13% in the median and were mostly too high, most of all in the magnets Fe and FeSn, at 1.7 and 2.6 times the measured."}, "notes": ["BoltzTraP2 interpolated the bands from 45 irreducible k-points. The sums over the Fermi surface are at 300 K, without spin–orbit coupling. The plasma frequency is Drude's, unscreened. All electrons are taken to have one mean free path λ, which isn't calculated. Correlations that make electrons heavier are left out.", "These are the figures of the magnetic order that is given, and can change much with that order.", "The remaining notes are on the crystal's structure and ground state.", "Without a U, r²SCAN can turn an insulating sulfide or selenide with moments into a metal, as r²SCAN did GaV₄S₈ in our tests, though most such metals had no gap in HSE06 either.", "r²SCAN can give a metal moments that are too large, or that the real one lacks, and can choose the wrong order."], "caution": "The crystal's structure or ground state is in some doubt; see the notes after the results.", "structure": {"origin_choice": 2, "cell": {"a": 9.809}, "sites": [["Ni", "8a", 0.125, 0.125, 0.125], ["Mn", "16d", 0.5, 0.5, 0.5], ["S", "32e", 0.2543, 0.2543, 0.2543]], "relaxed_in": "r²SCAN", "starting_structure": "a calculated one, made by putting other elements into a structure from the Materials Project or the Crystallography Open Database and relaxing it with the learned potential PET-OMat"}, "values": {"plasma_frequency_eV": 2.51, "rms_fermi_velocity_1e5_m_per_s": 3.5, "resistivity_times_mean_free_path_1e-16_ohm_m2": 30.0, "spin_polarisation_of_current_percent": 100}, "ground_state": {"method": "r²SCAN", "program": "dft", "energy_above_hull_meV_per_atom": 3, "magnetic_order": "ferrimagnetic"}, "notes_on_the_results": {"notes": ["The mean plasma frequency is 2.51 eV for the majority spin and 0.02 eV for the minority spin, which add in squares. In these sums the two spins have 0.33 and 0.00 states per eV and atom. With one relaxation time, the current's spin polarisation is 100%, in favour of the majority spin.", "The remaining notes are on the crystal's structure and ground state.", "Learned potentials relaxed some other structures of this formula and put them higher, and DFT didn't calculate them, so one may still be lower."]}, "run_times": {"this_property": ["r²SCAN single point with band energies, 3 runs (14 atoms, 7×7×7 k-mesh, spin-polarised): from 12 s (bands at 45 k-points) to 47 s (bands at 320 k-points) on 16 vCPUs (AMD EPYC), summing to 72 s.", "BoltzTraP2, band interpolation and Boltzmann transport, 2 runs (14 atoms, 14 bands): 5 s (20 irreducible k-points) and 6 s (45 irreducible k-points) on 4 vCPUs (Intel Xeon).", "Together these used 20 vCPU-minutes."]}}